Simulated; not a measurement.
{"formula": "Cs2HfF6", "space_group": "P-3m1", "property": "the electronic and static permittivities, Born charges and optical vibrations at Γ", "method": {"name": "the dielectric response, starting from the crystal as relaxed in r²SCAN+D4", "program": "our DFT code", "run_in": "r²SCAN+D4", "as_run": ["Our DFT code calculated the response to a field by perturbation theory in r²SCAN, and the vibrations at Γ from displacements in r²SCAN+D4, for the relaxed crystal."], "by_quantity": ["birefringence: r²SCAN, of the electrons alone, at long wavelengths; in size", "electronic permittivity: r²SCAN", "refractive index: r²SCAN, of the electrons alone, at long wavelengths"], "in_general": "Perturbation theory gives the electronic permittivity and, except in most magnets, the Born charges. Where it can't take the ground state's functional, another stands in. Harmonic vibrations give the ions' part. Against measurements, r²SCAN's electronic permittivity was typically 5% off (HSE06's 2%), at worst 31% high or 66% low, and the top frequency 3%. Across 120 crystals, r²SCAN's static permittivity was typically 4% off below 20, and 21% above. Our DFT code gives the electrons' response and force constants. A repeat uses VASP. Our own scripts take slopes where runs give only forces or Berry phases, impose symmetry and sum rules, find the modes, and apply Gonze and Lee's formulas."}, "notes": ["Our DFT code calculated the response to a field by perturbation theory in r²SCAN, and the vibrations at Γ from displacements in r²SCAN+D4, for the relaxed crystal."], "structure": {"cell": {"a": 6.363, "c": 4.962}, "sites": [["Cs", "2d", "1/3", "2/3", 0.3026], ["Hf", "1a", 0, 0, 0], ["F", "6i", 0.1517, 0.8483, 0.777]], "relaxed_in": "r²SCAN+D4", "starting_structure": "a measured one from the Crystallography Open Database"}, "values": {"electronic_permittivity": "2.25 (in r²SCAN)", "static_permittivity": 7.1, "refractive_index": "1.499 (in r²SCAN)", "birefringence": "0.023 (in r²SCAN)", "lowest_optical_vibration_at_Γ_in_cm⁻¹": 58, "highest_vibration_at_Γ_without_the_longitudinal_shift_in_cm⁻¹": 582, "highest_vibration_at_Γ_with_the_longitudinal_shift_in_cm⁻¹": 582}, "notes_on_the_results": {"notes": ["Electronic permittivity ε∞, with the ions held: 2.27 in the plane of a and b and 2.20 along c, with a mean of 2.25. Well below the gap and above the vibrations, the mean gives a refractive index of 1.499, and the birefringence is 0.023, with the lower index for a field along c.", "Born charges in e, as means over directions: Cs +1.37, Hf +4.39, F −1.19 (principal values −1.87, −0.91 and −0.79).", "Static permittivity, with the ions free and the cell held: 7.05 in the plane of a and b and 7.27 along c, with a mean of 7.12. Of the 4.88 that the ions add to the mean, 2.05 comes from the vibration at 81 cm⁻¹ (kinetic energy 52% Cs, 25% Hf and 23% F), 0.97 from that at 68 cm⁻¹ (52% Cs, 30% Hf and 18% F) and 0.74 from that at 199 cm⁻¹ (73% F and 27% Hf). The polar vibrations' mean frequency, weighted by what each adds and taken over inverse squares, is 93 cm⁻¹.", "Optical vibrations at Γ, without the longitudinal shift, in cm⁻¹: 58, 68*, 69 (×2), 75, 80 (×2), 81* (×2), 138* (×2), 156, 161*, 199* (×2), 234 (×2), 245, 465*, 471* (×2), 479 (×2), 582. Those marked * are infrared-active. The lowest one's kinetic energy is 100% Cs, and the highest one's 100% F. With the field that a long polar wave brings, the polar vibrations reach 534 cm⁻¹ at most, so the highest frequency is still the 582 of one that isn't polar."]}, "run_times": {"this_calculation": ["Our DFT code, r²SCAN+D4 finite-difference Γ-point phonons with their ground state (9 atoms, 60 k-points): 45 s on 16 vCPUs (Intel Xeon).", "Our DFT code, r²SCAN DFPT permittivity and Born charges with their ground state (9 atoms, 60 k-points): 76 s on 4 vCPUs (Intel Xeon).", "Together these used 17 vCPU-minutes."]}}